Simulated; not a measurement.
{"material": "amorphous SiO₂/largely crystalline HfO₂ with an oxide layer of 75% Ce and 25% Lu", "family": "dipole layers between amorphous silica and largely crystalline hafnia", "design": {"dopant": "Lu", "codopant": "Ce", "share": 75}, "added_cations_1e14_per_cm2": {"Ce": 5.44, "Lu": 1.81}, "method": "Learned potentials made this structure. NEP89 quenched the two films, and PET-MAD relaxed them, and then, with every mass set to 25 u, melted the middle of the stack at 5000 K, held it at 3200 K for 4.5 ps, cooled it to 1400 K in 9 ps and then to 100 K, and relaxed it. r²SCAN in our DFT code at 500 eV (PAW, Γ point, dipole correction) then relaxed it for up to 12 steps, towards 0.12 eV/Å. Atoms tagged 0 stayed where the potentials put them, and those tagged 2 moved as one body. The undoped stacks' and crystalline oxides' values were calculated beforehand in our DFT code, with the same PAW files. A threshold shift is the vacuum step of a blank, which is the same stack with a layer of HfO₂, less this stack's.", "check_against_measurements": {"summary": "This method missed its check against measured shifts twice. At first, against the stack with no layer, only three of La, Al, Y, Mg and Sc had the right sign, where four were asked. The blank was brought in after that, and Ti, Ta, Sr and three lanthanides were tried, the last with Y standing in for them in the melt. Differences between layers were then 0.32 V off (root mean square), where 0.25 was allowed and predicting no change gives 0.44. Against the blank, ten of the 11 shifts were too negative, and two of the three measured as positive weren't reproduced. The most negative shift was about twice the largest reported for it, and for the four new elements with negative measured shifts, differences were no better than predicting none. So the check supports a large change's direction, and not its size. Most measured doses are unknown, and two values are inferred from abstracts. The other elements, and the gap, thickness and energy, are unchecked.", "properties": {"threshold shift": {"bar": "missed, with differences between layers 0.32 V off, where 0.25 was allowed and predicting no change gives 0.44, and two of three measured positive shifts not reproduced", "least_change_taken_as_resolved": "0.75 V"}}}, "limits": "There is no silicon channel, gate metal or fixed charge, and the layer was put at the interface by hand. The potentials have no explicit long-range electrostatics. PET-MAD's energies favour large dipoles more than r²SCAN's do, so it probably exaggerates differences between layers. The slab's free faces can set its gap. The melt's height is fixed by an assumed volume for each oxide, which the added thickness mostly repeats.", "zero_of_the_shifts": "The blank only adds HfO₂ to HfO₂, which should shift nothing, yet its vacuum step lies 0.26 ± 0.05 V from that of the stack with no layer, for an unknown cause. So the zero of these shifts is unsure by about that much, and those from the blank were mostly more negative than the measured ones.", "cells": 127, "threshold_shift_V": {"mean": -0.427, "standard_error": 0.062}, "added_thickness_angstrom": {"mean": 2.874, "standard_error": 0.021}, "slab_gap_r2SCAN_plus_HSE06_opening_eV": {"mean": 2.723, "standard_error": 0.067}, "energy_per_cation_from_crystalline_oxide_eV": {"mean": 0.456, "standard_error": 0.032}, "single_cells_shifts_V": [-0.05, 0.23, -1.5, -0.76, -1.35, -0.26, -0.06, -1.84, -0.22, -0.67, -1.11, -0.55, -1.06, 0.14, -0.49, 0.42, -2.03, -0.61, 0.01, 0.52, -0.67, -0.06, 0.7, 0.34, 0.66, 0.21, -0.69, -0.19, 0.52, -0.88, 0.41, -1.37, -0.7, -0.41, 0.2, -0.07, 0.03, 0.1, -0.06, -0.42, 0.23, -0.1, -0.71, 0.35, -1.21, 0.24, -0.11, -0.01, 0.4, 0.04, -0.55, -0.12, -0.96, 0.08, -0.25, -0.7, -1.02, -0.44, -1.43, -0.44, -1.09, -0.01, -0.8, -1.55, -0.84, -0.44, -1.67, -1.42, -0.39, -0.24, 0.12, 2.15, 0.22, -0.33, -0.58, -0.57, -0.47, -0.96, -1.01, -0.76, 0.79, -0.45, -1.51, -0.08, -2.28, 0.02, 0.93, -1.01, -1.42, -1.04, -1.16, -0.28, 0.07, -0.86, -0.45, -1.23, -0.4, 0.11, -0.93, -1.07, 0.56, -0.09, -0.4, -0.23, -0.39, 0.08, -0.99, -0.26, -1.02, -0.71, 0.33, -0.23, -0.91, -0.01, -1.08, 0.55, -0.12, -1.09, -1.49, -0.04, -1.13, 1.15, -0.73, -1.16, -1.46, 0.56, -0.64], "report": "Means over 127 cells, each ± its standard error. Learned potentials melted, quenched and relaxed them, and r²SCAN relaxed their middles further.\nLeft out: 1 because the gap was under 0.2 eV.\nThreshold shift from the blank: −0.43 ± 0.06 V. Single cells scatter by 0.70 V, with quartiles of −0.96, −0.41 and +0.03 V.\nThat is a dipole of −0.16 ± 0.02 D for each added cation, counted positive where the hafnia's side is positive.\nFrom the stack with no layer, the shift would be −0.16 ± 0.06 V. The check against measurements didn't settle which zero is better.\nFormal ionic charges on the same atoms, with no electronic screening, would give −2.12 ± 0.37 V from the blank.\nIn 4 of the cells, HSE06 at fixed atoms moves the shift by −0.04 ± 0.03 V. That isn't included.\nNo measured shift was compared for Ce.\nNo measured shift was compared for Lu.\nCe: effective coordination number 4.9, with Ce–O bonds of 2.22 Å. Of its oxygens, 40% also bind Si and 54% Hf. Its depths have a standard deviation of 2.2 Å.\nLu: effective coordination number 5.3, with Lu–O bonds of 2.21 Å. Of its oxygens, 50% also bind Si and 46% Hf. Its depths have a standard deviation of 1.9 Å.\nAgainst the stack with no layer, Si–O–Si bridges change by −3.5 ± 0.2 a cell, and oxygens on just one Si by +7.1 ± 0.4. Against the blank, whose HfO₂ itself opens about two bridges, they change by −1.4 ± 0.2 and +3.0 ± 0.4.\nThickness added to the stack with no layer: +2.87 ± 0.02 Å. The melt was held 2.88 Å taller, by an assumed 39.7 Å³ for each added cation with its oxygen, so this thickness mostly repeats an input.\nGap of the whole slab: 2.72 ± 0.07 eV, against 5.09 in the blank. It is r²SCAN's mean of 1.20 eV, plus the 1.52 eV that HSE06 adds in 4 of the cells.\nIn r²SCAN the highest filled state lies 92% on O, with 38% in the two unmelted outer layers. In r²SCAN the lowest empty state lies 96% on Ce, with 0% in the two unmelted outer layers. A state's shares are as our DFT code divides it among the atoms, and another division would give other shares.\nEnergy to take in a cation from CeO₂ (space group 225, relaxed in r²SCAN in VASP) and Lu₂O₃ (space group 206, relaxed in r²SCAN in VASP): +0.46 ± 0.03 eV. It includes what the fast quench leaves in the glass.\nr²SCAN's root mean square force on the melted atoms was 0.28 eV/Å before it relaxed them. The largest force left in a cell has a median of 0.11 eV/Å, and is at most 2.04.", "run_times": ["melt and quench of 2 cells with the learned potential PET-MAD, 64 runs (167 atoms): 2,022 to 11,481 s each on 4 vCPUs (AMD EPYC, Intel Xeon).", "r²SCAN relaxation in our DFT code, 128 runs (167 atoms): 419 to 11,751 s each on 16 vCPUs (AMD EPYC, Intel Xeon).", "HSE06 single point in our DFT code, 4 runs (167 atoms): 603 to 1,278 s each on 16 vCPUs (AMD EPYC, Intel Xeon)."]}